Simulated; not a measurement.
{"formula": "Cs2PdIrO4", "space_group": "Amm2", "property": "relaxed structure and formation energy", "method": {"name": "r²SCAN", "program": "dft", "known_error": "On oxides and halides in our tests, it missed measured formation enthalpies by 0.07 eV per atom and volumes by 1% on average. Its competing phases and elements may have used any of our builds. Put on one zero, their energies agreed within 0.13 meV per atom in nine of ten, but about one magnetic run in fifty ended in another state."}, "notes": ["A learned potential took the relaxation's first steps, and DFT finished it. No distortion of lower symmetry was looked for, except any that an order of spins or orbitals brings, so the crystal may be unstable against one.", "The values with spin–orbit coupling rest on a further run, with no atom moved and the spins started along c. All the others leave it out.", "The hull is built from a list of measured and predicted phases of these elements, in the same method. Most of those were relaxed by a learned potential and then loosely by DFT, which in a few left the potential's cell as it was.", "In our tests the cohesive energies of 22 transition metals missed by 0.4 eV per atom on average, and a compound carries its elements' errors in proportion.", "A label such as Cs1 counts that element's sites, in the structure's order.", "The formation energy is relative to bcc Cs, fcc Pd (ferromagnetic in r²SCAN, unlike the real metal; the moments lower that metal by about 10 meV per Pd atom), fcc Ir and O₂ molecules.", "Our list of phases has no other structure of this formula, so none was compared.", "Its gap is called direct or indirect in the zone of the magnetic cell, which is twice as large as the crystal's primitive cell and folds its bands.", "With spin–orbit coupling a gap in r²SCAN is usually too narrow, so it needn't be nearer the real one than the gap without.", "The magnetic orders were compared without spin–orbit coupling, which is strong on Ir, and can change which is lowest.", "r²SCAN can choose the wrong magnetic order, or give one to a crystal that really has none."], "caution": "Some of these results are doubtful; see the notes after them.", "values": {"formation_energy_eV_per_atom": -1.101, "energy_above_hull_meV_per_atom": 26, "cohesive_energy_eV_per_atom": 4.1, "band_gap_eV": 1.35, "gap_is_direct": true, "least_direct_gap_eV": 1.35, "density_g_per_cm3": 5.32, "volume_Å3_per_atom": 24.54, "magnetic_order": "antiferromagnetic", "kind_of_order_is_decided_in_this_method": true, "net_moment_μB_per_formula_unit": 0.0, "formation_energy_with_spin_orbit_eV_per_atom": -1.105, "band_gap_with_spin_orbit_eV": 1.13, "dimensions_of_bonding": 3, "is_polar": true, "nearest_neighbours_Å": {"Ir–O": 1.91, "Pd–O": 2.01, "Cs–O": 2.96}, "neighbours": {"Cs1": "6 O (2 at 3.06 and 4 at 3.24 Å)", "Cs2": "6 O (2 at 2.96 and 4 at 3.18 Å)", "Pd": "4 O (2 at 2.01 and 2 at 2.02 Å) [PdO₄ square, angles 80 to 102°]", "Ir": "4 O (2 at 1.91 and 2 at 1.92 Å) [IrO₄ square, angles 86 to 97°]", "O1": "1 Ir at 1.91 Å, 1 Pd at 2.02 Å (Ir–O–Pd 97°) and 3 Cs (1 at 2.96 and 2 at 3.24 Å)", "O2": "1 Ir at 1.92 Å, 1 Pd at 2.01 Å (Ir–O–Pd 97°) and 3 Cs (1 at 3.06 and 2 at 3.18 Å)"}, "shortest_distances_of_other_pairs_Å": {"Pd–Ir": 2.94, "Cs–Pd": 3.55, "Cs–Ir": 3.57}, "lowest_mixture_of_other_formulas": [{"formula": "Cs3IrO4", "space_group": "I4/mmm", "share_of_atoms": 0.667, "formation_energy_eV_per_atom": -1.366, "structure_is_from": "Alexandria"}, {"formula": "PdO", "space_group": "P4_2/mmc", "share_of_atoms": 0.167, "formation_energy_eV_per_atom": -0.586, "structure_is_from": "the Materials Project"}, {"formula": "IrO2", "space_group": "P4_2/mnm", "share_of_atoms": 0.125, "formation_energy_eV_per_atom": -0.949, "structure_is_from": "the Materials Project"}, {"formula": "Pd", "share_of_atoms": 0.042}], "energy_above_that_mixture_meV_per_atom": 26}, "structure": {"cell": {"a": 5.887, "b": 5.368, "c": 12.422}, "sites": [["Cs", "2a", 0, 0, 0], ["Cs", "2b", 0.5, 0, 0.3705], ["Pd", "2a", 0, 0, 0.6865], ["Ir", "2b", 0.5, 0, 0.6815], ["O", "4c", 0.2572, 0, 0.5794], ["O", "4c", 0.2657, 0, 0.7887]], "relaxed_in": "r²SCAN", "before_relaxation": {"source": "a calculated one from the Open Quantum Materials Database", "space_group": "Amm2", "cell": {"a": 5.895, "b": 5.188, "c": 12.329}, "sites": [["Cs", "2a", 0, 0, 0], ["Cs", "2b", 0.5, 0, 0.3711], ["Pd", "2a", 0, 0, 0.688], ["Ir", "2b", 0.5, 0, 0.6817], ["O", "4c", 0.2564, 0, 0.5773], ["O", "4c", 0.2661, 0, 0.7928]]}}, "notes_on_the_results": {"notes": ["Through its 4 O, Pd shares edges with 2 Ir. Through its 4 O, Ir shares edges with 2 Pd. That count leaves out Cs.", "Without a U, the gap in r²SCAN of a compound with moments on an open d shell can be several times too narrow."]}, "run_times": {"relaxation_and_ground_state": ["The learned potential PET-MAD, first guess at the structure, which DFT may not use (8 atoms): 15 s on 4 vCPUs (Intel Xeon).", "r²SCAN single point, 12 runs: from 10 s (8 atoms, 36 k-points, light settings) to 55 s (8 atoms, 216 k-points, spin-polarised) on 4 vCPUs (Intel Xeon), summing to 6.0 min.", "r²SCAN single point (16 atoms, 108 k-points, spin-polarised): 56 s on 16 vCPUs (Intel Xeon).", "r²SCAN relaxation, 2 runs (spin-polarised): 23 s (8 atoms, 96 k-points, 6 steps) and 25 s (16 atoms, 24 k-points, 5 steps) on 16 vCPUs (Intel Xeon).", "r²SCAN single point with band energies, 2 runs (16 atoms, 108 k-points, bands at 50 k-points, spin-polarised): 43 to 50 s each on 16 vCPUs (Intel Xeon).", "r²SCAN single point with band energies (16 atoms, 16 k-points, bands at 10 k-points, spin-polarised): 47 s on 4 vCPUs (Intel Xeon).", "r²SCAN+SOC single point with band energies, 2 runs (16 atoms, 16 k-points): 25 s (with a search for the band edges over many further k-points) and 30 s (bands at 10 k-points) on 16 vCPUs (Intel Xeon).", "Together these used 95 vCPU-minutes."]}}